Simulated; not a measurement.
{"formula": "C5H9N3", "space_group": "P2_12_12_1", "property": "orbital make-up of the electronic states", "method": {"name": "r²SCAN+rVV10, with Löwdin's projections of the states", "program": "our DFT code", "known_error": "In our tests on 61 crystals, our DFT code and VASP agreed within 0.05 eV on a centre and 1 point on a share nine times in ten, but another choice of orbitals often changes a share by 10 to 60% of itself, and typically moves a centre by 0.1 eV, or by 0.3 for an early metal's d and 0.7 for a metal's p."}, "notes": ["Our DFT code projects the states on free atoms' orbitals, made orthogonal by Löwdin's method, and our own script averages over energy, so counts and shares are approximate.", "A shell's centre is the mean energy of the middle 80% of its filled states, over all its element's atoms, and its marks are the means around their 10% and 90% points. Its count includes its share of the bonds, so a formally empty shell has one too.", "What a shell has below the lowest energy that is counted, as in the 2s bands of N, O and F, is left out, so its count can be short.", "Energies are from the valence-band top, and states are counted down to −12 eV. A shell may have gaps between its marks, so its centre is a mean and needn't be a level. Weight in a distant band can pull a mark far out, and the centre too.", "The shares of the highest filled and the lowest empty state are means over any states that are degenerate with them. Those within 0.3 eV can differ, since a flatter band nearby can outweigh that state.", "The rest of the states lies in shells that aren't named, such as most elements' outer s, or in no orbital, as between the atoms.", "The remaining notes are on the crystal's structure and ground state.", "In a crystal of molecules, the gap in r²SCAN+rVV10 was typically 35 to 45% narrower than by G₀W₀ in our tests."], "caution": "The crystal's structure or ground state is in some doubt; see the notes after the results.", "structure": {"cell": {"a": 5.705, "b": 8.382, "c": 11.3}, "sites": [["C", "4a", 0.0005, 0.4349, 0.0734], ["C", "4a", 0.1298, 0.9761, 0.6366], ["C", "4a", 0.1787, 0.812, 0.4013], ["C", "4a", 0.1946, 0.4114, 0.5801], ["C", "4a", 0.2188, 0.6006, 0.9666], ["H", "4a", 0.0915, 0.0646, 0.7041], ["H", "4a", 0.0405, 0.3546, 0.6163], ["H", "4a", 0.0656, 0.249, 0.3844], ["H", "4a", 0.1507, 0.7621, 0.3133], ["H", "4a", 0.1014, 0.8573, 0.6737], ["H", "4a", 0.1431, 0.1396, 0.9061], ["H", "4a", 0.1671, 0.7147, 0.4655], ["H", "4a", 0.1869, 0.0127, 0.1102], ["H", "4a", 0.2002, 0.3772, 0.2919], ["N", "4a", 0.0213, 0.505, 0.9643], ["N", "4a", 0.1673, 0.4846, 0.145], ["N", "4a", 0.2147, 0.3115, 0.369]], "relaxed_in": "r²SCAN+rVV10", "starting_structure": "a measured one from the Crystallography Open Database"}, "values": {"filled_shells": {"C 2p": {"electrons_per_atom": 2.8, "centre_eV": -6.06, "lower_mark_eV": -9.5, "upper_mark_eV": -1.7}, "H 1s": {"electrons_per_atom": 0.6, "centre_eV": -6.49, "lower_mark_eV": -9.3, "upper_mark_eV": -4.4}, "N 2p": {"electrons_per_atom": 3.6, "centre_eV": -5.4, "lower_mark_eV": -10.0, "upper_mark_eV": -1.7}}, "shares_within_0.3_eV_of_the_valence_band_top_percent": {"C 2p": 61, "N 2p": 33, "H 1s": 3, "the rest": 3}, "shares_within_0.3_eV_of_the_conduction_band_bottom_percent": {"C 2p": 43, "N 2p": 34, "H 1s": 14, "the rest": 9}, "shares_of_the_highest_filled_state_percent": {"C 2p": 61, "N 2p": 33, "H 1s": 3, "the rest": 3}, "shares_of_the_lowest_empty_state_percent": {"C 2p": 43, "N 2p": 33, "H 1s": 14, "the rest": 10}}, "ground_state": {"method": "r²SCAN+rVV10", "program": "our DFT code", "energy_above_hull_meV_per_atom": 137, "magnetic_order": "none"}, "notes_on_the_results": {"notes": ["The remaining notes are on the crystal's structure and ground state.", "Its volume ends 6% smaller than in the measured structure from which it began. The calculation leaves out thermal and zero-point expansion.", "Learned potentials relaxed some other structures of this formula and put them higher, and DFT didn't calculate them, so one may still be lower."]}, "run_times": {"this_property": ["Our DFT code, r²SCAN+rVV10 single point with density of states (68 atoms, 45 k-points, 350-point k-mesh for the density of states): 3.2 min on 16 vCPUs (Intel Xeon)."]}}